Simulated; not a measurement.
{"material": "amorphous Al₇₈Sr₂₂ oxide", "family": "silicate glasses and oxynitrides", "design": {"base": "Al", "second": "Sr", "second_percent": 22, "third": null, "third_percent": 0, "fourth": null, "fourth_percent": 0, "nitrogen": 0}, "nominal_atomic_percent": {"Al": 32.64, "O": 58.16, "Sr": 9.21}, "method": "The learned potential PET-MAD-S 1.6 cooled 6 melts of about 98 atoms (starting temperature 3300 to 4000 K) at 73 to 87 K/ps, with its pressure corrected to DFT's, to 45% of their starting temperature, and then to 300 K in a few ps. r²SCAN+rVV10 then relaxed each glass's atoms and volume at 0 K. Springs kept the hot anions from pairing. So fast a quench leaves more disorder than a real glass has, and the composition may really crystallise or unmix. VASP then calculated the cells in r²SCAN+rVV10 at one k-point, without spin. A cell counts as relaxed if no force is over 0.15 eV/Å. A learned potential proposes how the ions follow a strain or a field, and directions in which it slides are pinned. That can leave one cell's modulus a fifth too high. The moduli are Voigt's averages, an upper bound. Neighbours are counted within 1.32 times the cation's usual distance to its three nearest anions, and their means are over the cations. The mean bond length averages each kind of bond's median. The formation energy is from the elements' crystals and molecules, whose runs had their own cutoff and k-meshes, with no correction. The electrons' responses are plain r²SCAN's. The spectrum is of independent electrons on a finer mesh, with the empty bands raised by HSE06's shift. Tauc's line is fitted where α is 30,000 to 200,000 per cm, and no gap is given where it ends well below the cells' lowest transitions. The index is at 633 nm, from ε∞ in a finite field, with that spectrum's dispersion.", "check_against_measurements": {"summary": "Against measurements on dense films and bulk glasses of oxides and oxynitrides, this method's mean error, and its root-mean-square error in a change, were: density 1% low and 5% (45 cases); Young's modulus 18% low and 21% (29 cases); index 1% high and 3% (34 cases); dielectric constant κ 3% low and 37% (76 cases); Tauc gap 13% low and 23% (31 cases, and 1 with no value). Over amorphous materials of all sorts, they were 1% high and 2% for 50 bond lengths, and 1% high and 13% for 53 coordination numbers. No formation energy or thermal conductivity was compared.", "properties": {"density": {"bar": "met", "least_change_taken_as_resolved": "12%"}, "Young's modulus": {"bar": "missed, with an error in a change of 21% (23% among films), against a bar of 11% and 64% for predicting no change", "least_change_taken_as_resolved": "26%"}, "refractive index": {"bar": "missed, with an error in a change of 4.1% among films, against a bar of 3.5% and 19% for predicting no change", "least_change_taken_as_resolved": "7%"}, "dielectric constant κ": {"bar": "missed, with an error in a change of 37% (45% among films), against a bar of 15% and 90% for predicting no change", "least_change_taken_as_resolved": "57%"}, "Tauc gap": {"bar": "missed, with an error in a change of 23%, against a bar of 9% and 39% for predicting no change", "least_change_taken_as_resolved": "26%"}, "mean bond length": {"bar": "missed, with an error in a change of 2.7% among films, against a bar of 2% and 22% for predicting no change", "least_change_taken_as_resolved": "4%"}, "mean coordination number": {"bar": "missed, with an error in a change of 13% (15% among films), against a bar of 10% and 69% for predicting no change", "least_change_taken_as_resolved": "17%"}}}, "density_g_per_cm3": {"mean": 3.407, "standard_error": 0.026, "cells": 6}, "youngs_modulus_gpa": {"mean": 105.081, "standard_error": 2.536, "cells": 6}, "refractive_index": {"mean": 1.678, "standard_error": 0.005, "cells": 4}, "static_dielectric_constant": {"mean": 9.388, "standard_error": 0.569, "cells": 4}, "tauc_gap_ev": {"mean": 5.322, "standard_error": 0.071, "cells": 4}, "mean_coordination": {"mean": 4.87, "standard_error": 0.053, "cells": 6}, "mean_bond_length_angstrom": {"mean": 2.045, "standard_error": 0.008, "cells": 6}, "formation_energy_ev_per_atom": {"mean": -3.253, "standard_error": 0.005, "cells": 6}, "reuss_lower_bound_on_youngs_modulus_gpa": 96.952, "neighbours": {"Al": {"O": {"number": 4.214, "median_distance_angstrom": 1.775}}, "O": {"Al": {"number": 2.365, "median_distance_angstrom": 1.775}, "Sr": {"number": 1.137, "median_distance_angstrom": 2.605}}, "Sr": {"O": {"number": 7.204, "median_distance_angstrom": 2.605}}}, "spectrum": {"note": "Near and below the gap it includes the defect states that so fast a quench leaves.", "photon_energy_ev": [4.3, 4.8, 5.3, 5.8, 6.3, 6.8, 7.3, 7.8, 8.3], "epsilon_2": [0.0, 0.007, 0.023, 0.077, 0.193, 0.426, 0.618, 0.883, 1.24]}, "notes_on_the_results": {"remarks": ["HSE06's highest filled and lowest empty levels at Γ, which may be a defect's, lie 4.53, 5.09, 4.80, 5.05 eV apart in the cells. It puts the six levels on each side of the gap 1.10 eV further apart, on average, than r²SCAN does.", "Tauc's line is fitted to the cells' mean r²SCAN spectrum of independent electrons, raised by that much, where α is 30,000 to 200,000 cm⁻¹. α first reaches 10,000 cm⁻¹ at 5.65 eV and 100,000 cm⁻¹ at 7.15 eV.", "The cells' own indices are 1.691, 1.673, 1.680, 1.670, and those cells' mean density is 3.434 g/cm³."]}, "run_times": ["melt and quench on the learned potential PET-MAD-S 1.6 (with VASP's single points, to correct its pressure), 6 runs (98 atoms): 5,606 to 5,903 s each on 4 vCPUs (AMD EPYC).", "r²SCAN+rVV10 relaxation in VASP, 6 runs (98 atoms): 176 to 926 s each on 16 vCPUs (AMD EPYC, Intel Xeon).", "r²SCAN response to a field in VASP, 4 runs (98 atoms): 698 to 1,545 s each on 16 vCPUs (AMD EPYC, Intel Xeon).", "r²SCAN+rVV10 force constants in VASP, 4 runs (98 atoms): 360 to 786 s each on 16 vCPUs (AMD EPYC, Intel Xeon).", "r²SCAN+rVV10 elastic constants in VASP, 6 runs (98 atoms): 503 to 1,112 s each on 16 vCPUs (AMD EPYC, Intel Xeon).", "HSE06 levels in VASP, 4 runs (98 atoms): 132 to 180 s each on 16 vCPUs (AMD EPYC).", "r²SCAN optical spectrum in VASP, 4 runs (98 atoms): 473 to 652 s each on 16 vCPUs (AMD EPYC, Intel Xeon)."]}